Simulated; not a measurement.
{"property": "core-level binding energies and their shifts (XPS)", "surface": "bare Co(0001)", "species": "MeOH (methanol), adsorbed whole. Its O is bonded to 1 Co of the surface.", "structure_from": "r²SCAN+rVV10 in our DFT code relaxed it, after a search with a learned potential. It's the lowest structure found in which the adsorbate stays whole, and its reactions, which may lead lower, weren't searched for. In that functional it lies at -0.70 eV from the clean slab and the free adsorbate.", "series": ["Core levels after adsorption of water and the alcohols, ROH, on bare Co(0001), changing the group R", "Core levels after adsorption of MeOH on the close-packed faces of bare metals, changing the metal", "Core levels after adsorption of MeOH on the metals, nitrides and oxides that meet in selective deposition, changing the surface"], "slab": "The slab was cut from the bulk crystal, with 4 atomic layers. The lowest 2 are held at the bulk's places. Here its cell has 64 Co, C, O and 4 H in all, on 0.84 nm², which makes 1.19 of the added species per nm².", "definition": "A binding energy is the energy that takes one electron out of that atom's core shell, with the other electrons relaxed and the nuclei held, as in the main line of an X-ray photoelectron spectrum (XPS). It counts from the Fermi level. For a shift from a gas, the clean face's work function is added. A shift is this line less the other, so that a positive one is a higher binding energy. Its initial-state part is the change in the depth of the shell's Kohn–Sham level without a hole, and its final-state part is the rest, which is negative where the hole is better screened. Satellites, multiplets and vibrations are left out.", "method": "Plane-wave PAW DFT in VASP 6.6.1, in r²SCAN, RPBE and PBEsol, all on that one structure, with a cutoff of 450 eV, real-space projectors, Gaussian smearing of 0.15 eV, a shifted 3×3 mesh, and the Coulomb kernel cut off across the vacuum. The PAW files are Co, C, O and H. Each energy is the difference of two self-consistent total energies, with and without the hole (ΔSCF). The hole is spherical and has no spin, and the rest of the core is frozen. The runs are spin-polarised, with a free moment. The electron goes to the Fermi level. Our own classical correction, for a charge and its mirror image with the calculated dipole, takes out the repulsion of the hole's periodic images. Charges are Bader's, from critic2, and count the hole's own. They're only a rough guide to a shift, since a hole makes its atom's basin swell, and the border between two atoms of one element moves easily. So a species' gain of Bader electrons overstates what the hole draws from the slab, most of all where its atom is bonded to the surface. A bond here is a distance within about 0.4 Å of the sum of two covalent radii.", "scale": "The calculation gives only differences, so each functional is made to match one measured line of each element, which no shift depends on: O 1s at 539.9 eV in H2O gas (as given by Ozaki et al., 2016); C 1s at 290.84 eV in CH4 gas (as given by Wang and Chong, 2025); Co 2p3/2 at 778.06 eV from the Fermi level in CoTe₂ (as given by Shelke et al., 2025).", "known_errors": "Our lab check was on faces of metals, clean and with atoms or small molecules. r²SCAN missed 19 measured shifts of the substrate's own top atoms by 0.07 eV on average, or 20% of their mean size (RPBE by 0.06 eV and PBEsol by 0.06 eV), and by 0.1 at most, and had the right sign in 15 of the 15 of 0.2 eV or more. It missed 34 binding energies by 0.20 eV on average, or 0.05% (RPBE by 0.26 eV and PBEsol by 0.27 eV), and by 0.7 at most. In a change of those from one species or surface to another it missed by 0.29 eV, or 23% of the changes' mean size. That met our own marks. The scale of Co is set in a metallic crystal, and carries over to other materials less well. On such scales r²SCAN's binding energies of gases were off from measurements by -0.1 to +0.1 eV for Sn, -1.2 to -0.3 eV for Ti, -1.1 to -0.3 eV for Cr, +0.3 to +0.4 eV for Fe and +0.2 to +0.9 eV for Co (at most 0.3%), and no other element was tested. A distance between such a line and another element's has that error too, and shifts between like compounds should be surer. On the molecules by which we chose the PAW files, r²SCAN's shifts differed on average from those of all-electron PySCF, whose whole core relaxes, by 0.03 eV for O (2%; 8 molecules; 0.05 eV in the final-state part alone), 0.05 eV for C (1%; 10 molecules; 0.03 eV in the final-state part alone) and 0.04 eV for Co (5%; 2 molecules; 0.17 eV in the final-state part alone). In tests on Al, Cu or Ru, a line moved by 0.02 eV on average and 0.07 at most with the holes twice as far apart, at the same coverage (6 holes, in PBEsol); by 0.01 eV on average and 0.02 at most with a finer k-mesh (6 holes, in PBEsol); by 0.04 eV on average and 0.14 at most with a cutoff of 600 eV and exact projectors (6 holes, in r²SCAN). At the top of a tall species the holes' distance moved one by 0.11 eV. No thicker slab of a metal was tested. No shift of a surface species from a free molecule was checked against measurements, and such a one also has the error of the face's vacuum level. The lines are for this coverage, and include the field of the species in the other cells. In three PBEsol tests outside metals, a quarter of the coverage moved a line by 0.14 to 0.37 eV, or 14 to 27% of the species' change to the vacuum level. A line also depends on its structure: bonds 0.02 Å shorter moved one molecule's Hf 4f by 0.22 eV.", "substrate": {"about": "Its own lines are of a hole in a supercell of 36 atoms of the bulk crystal, at the slab's calculated lattice. The scales' crystals have lattices of their own, so even a pure metal's line can differ a little from the one that sets its scale.", "binding_energy_eV": {"Co 2p3/2": {"r²SCAN": 778.42, "RPBE": 778.29, "PBEsol": 778.35}}, "clean_face's_work_function_eV": {"r²SCAN": 5.01, "RPBE": 4.78, "PBEsol": 5.1}, "work_function_with_the_species_in_r²SCAN_eV": 4.06}, "lines": [{"line": "O 1s", "atom": "O1", "which_is": "O in MeOH, bonded to H and C, and to Co of the surface", "atoms_like_it_with_itself": 1, "bond_lengths_ang": {"H": [0.97], "C": [1.44], "surface Co": [2.13]}, "height_over_the_clean_face's_outermost_heavy_atom_ang": 2.3, "binding_energy_eV": {"r²SCAN": 533.13, "RPBE": 533.12, "PBEsol": 533.12}, "shifts": [{"from": "free MeOH's O bonded to H and C", "eV": {"r²SCAN": -0.96, "RPBE": -1.18, "PBEsol": -0.96}, "initial-state_part_in_r²SCAN_eV": 2.31, "final-state_part_in_r²SCAN_eV": -3.27}], "in_r²SCAN": {"bader_charge_without_and_with_the_hole_e": [-1.19, -0.84], "species'_gain_of_bader_electrons_with_the_hole": 0.44, "correction_for_the_hole's_images_already_included_eV": -0.03}}, {"line": "C 1s", "atom": "C2", "which_is": "C in MeOH, bonded to 3 H and O", "atoms_like_it_with_itself": 1, "bond_lengths_ang": {"H": [1.09, 1.09, 1.09], "O": [1.44]}, "height_over_the_clean_face's_outermost_heavy_atom_ang": 3.1, "binding_energy_eV": {"r²SCAN": 286.34, "RPBE": 286.32, "PBEsol": 286.19}, "shifts": [{"from": "free MeOH's C bonded to 3 H and O", "eV": {"r²SCAN": -1.15, "RPBE": -1.33, "PBEsol": -1.18}, "initial-state_part_in_r²SCAN_eV": 1.43, "final-state_part_in_r²SCAN_eV": -2.58}], "in_r²SCAN": {"bader_charge_without_and_with_the_hole_e": [0.46, -0.65], "species'_gain_of_bader_electrons_with_the_hole": 0.4, "correction_for_the_hole's_images_already_included_eV": -0.11}}, {"line": "Co 2p3/2", "atom": "Co3", "which_is": "surface Co bonded to 9 Co, and to O of the species", "atoms_like_it_with_itself": 1, "bond_lengths_ang": {"Co": "2.48 to 2.50", "species O": [2.13]}, "height_over_the_clean_face's_outermost_heavy_atom_ang": 0.2, "doubt": "The atom has a moment, so its measured line is split by the hole's spin, and this is only about the mean of those parts.", "binding_energy_eV": {"r²SCAN": 778.32, "RPBE": 778.15, "PBEsol": 778.22}, "shifts": [{"from": "the substrate's own line", "eV": {"r²SCAN": -0.1, "RPBE": -0.14, "PBEsol": -0.13}, "initial-state_part_in_r²SCAN_eV": -0.16, "final-state_part_in_r²SCAN_eV": 0.06}], "in_r²SCAN": {"bader_charge_without_and_with_the_hole_e": [0.16, 0.05], "moment_without_and_with_the_hole_muB": [1.88, 0.58], "correction_for_the_hole's_images_already_included_eV": 0.0}}], "agreement_of_the_functionals": {"shifts_whose_sign_they_agree_on": 2, "shifts_whose_sign_they_disagree_on": 0, "other_shifts_within_0.1_eV_of_zero_in_one_or_more": 1, "their_mean_span": "0.15 eV, or 21% of the shifts' mean size"}, "clean_face's_top_atoms'_binding_energies_in_r²SCAN_eV": ["Co bonded to 9 Co, 0.0 Å deep: 778.28", "Co bonded to 12 Co, 1.9 Å deep: 778.47"], "structure": {"about": "In Å, with z along the outward normal. The atoms with lines are numbered, and the rest of the species and the slab's nearest atoms follow.", "cell_ang": [[9.853, 0.0, 0.0], [-4.927, 8.533, 0.0], [0.0, 0.0, 21.0]], "atoms": ["O1 0.00 0.00 0.00", "C2 1.02 0.61 0.81", "Co3 0.08 0.06 -2.13", "H 0.78 0.47 1.87", "H 2.00 0.18 0.59", "H 1.02 1.67 0.56", "H -0.06 -0.94 0.21", "Co 2.56 0.06 -2.30", "Co 1.32 -2.09 -2.30", "Co 1.29 0.76 -4.19", "Co -1.14 0.76 -4.18", "Co 0.07 -1.34 -4.19", "Co 1.32 2.21 -2.30", "Co -2.40 0.05 -2.30", "Co -1.16 2.21 -2.30", "Co -1.16 -2.10 -2.31", "Co 2.54 -1.36 -4.22", "Co 0.07 2.91 -4.22", "Co -2.39 -1.36 -4.22"]}, "run_times": ["the ground state of a slab in VASP, in PBEsol and then RPBE and then r²SCAN (70 atoms): 4,648 s on 16 vCPUs (AMD EPYC).", "a core hole of a slab in VASP, in PBEsol and then RPBE and then r²SCAN, 3 runs (70 atoms): 4,091 to 9,338 s each on 16 vCPUs (AMD EPYC, Intel Xeon)."]}